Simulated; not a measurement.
{"material": "P6₃/mmc PdTe(0001) on Pnma TiSi(001)", "family": "joints between two conductors", "design": {"substrate": "TiSi", "film": "PdTe", "fit": 1}, "method": "One abrupt interface between two stoichiometric slabs in vacuum, at 0 K, with the film strained to the substrate. Indices are on the axes of each space group's standard setting. Each crystal was relaxed beforehand in r²SCAN+rVV10 in VASP. The learned potential PET-MAD ranked its faces and endings, and with D3 chose the arrangement, and but for magnetic metals and some other magnets set the film's thinning and inner displacements and each slab's far face, which DFT holds as they are. r²SCAN+rVV10 in our DFT code (PAW, 480 eV, dipole correction) relaxed up to 6 Å on each side of the interface, and the same atoms of each slab alone, for up to three pairs of endings. The values are those of the pair with the highest work of separation less the cost of its two cuts, which is the potential's less what the bare slabs gain in DFT.", "check_against_measurements": {"summary": "The works were compared with published values for 30 pairs. The 6 pairs of solid elements, whose values rest on estimated surface energies, were 0.27 J/m² off (root mean square), but the 24 of a metal on a carbide, nitride or boride, mostly measured as liquid drops and then raised by 28% (the median by which the solid metals' calculated surface energies exceed their liquids' measured surface tensions), were 1.3 J/m² too high on average, and their differences hardly beat predicting none (1.15 against 1.26 J/m²). The work functions of 41 faces, nearly all of elements, were 0.31 eV off, and 0.11 eV too low on average. Works between other compounds, and the distance, are unchecked. About a fifth of the library was added after this comparison: most of its magnets, ordered alloys and semimetals, every crystal of over 24 atoms, and those with Pr, Nd or a noble gas.", "properties": {"work of separation": {"bar": "missed, with an error in a change of 1.18 J/m², against a bar of 0.45 and 1.44 for predicting no change", "least_change_taken_as_resolved": "1.45 J/m²"}, "contact potential": {"bar": "missed, with an error in a change of 0.41 eV, against a bar of 0.30 and 0.82 for predicting no change", "least_change_taken_as_resolved": "0.45 eV"}}}, "warnings": ["Nothing tests how far the two crystals would react in time, or whether this interface could be grown. Other faces, endings or oxygen contents can give very different values."], "caution": "Some of these results are doubtful; see the notes after them.", "substrate": {"formula": "TiSi", "space_group": "Pnma", "lattice_lengths_A": [6.5, 3.627, 4.988], "face": "(001)", "cells_in_the_ending": 1, "outer_planes_before_relaxing": "TiSi, TiSi at 1.2 Å, TiSi at 2.5 Å", "on_the_relaxed_bare_face": "each element's outermost atom lies at a depth of 0.0 Å for Si and 0.1 Å for Ti", "bare_work_function_eV": 3.98}, "film": {"formula": "PdTe", "space_group": "P6_3/mmc", "lattice_lengths_A": [4.17, 4.17, 5.708], "face": "(0001)", "cells_in_the_ending": 1, "outer_planes_before_relaxing": "Pd, Te at 1.4 Å, Pd at 2.9 Å", "on_the_relaxed_bare_face": "each element's outermost atom lies at a depth of 0.0 Å for Te and 1.0 Å for Pd", "note": "The lattice lengths are the unstrained crystal's, and the bare levels the strained film's.", "bare_work_function_eV": 4.71}, "fit": "3 cells of PdTe(0001) on 2 of TiSi(001), with [01-10] along [010], in 47.1 Å² and 70 atoms; the film is strained by +3.9% and +0.4% in the plane and −2.2% along its normal", "values": {"work_of_separation_J_per_m2": 2.2, "shortest_distance_across_A": 2.32, "contact_potential_eV": 0.73}, "standard_errors": {}, "definitions": {"work_of_separation_J_per_m2": "The energy to part the interface into two relaxed slabs, with the film still strained.", "shortest_distance_across_A": "The shortest distance between an atom of the substrate and one of the film.", "contact_potential_eV": "The film's work function less the substrate's, on the bare faces that join."}, "search": ["the learned potential PET-MAD, with D3's dispersion, relaxed 32 placings of 2 pairs of endings, and has a work of separation of 2.37 J/m² for this one", "TiSi ends, before relaxing and in one cell of its face, in TiSi, TiSi at 1.2 Å, TiSi at 2.5 Å", "PdTe ends, before relaxing and in one cell of its face, in Pd, Te at 1.4 Å, Pd at 2.9 Å"], "other_endings": ["in the same DFT with PdTe ending in Te, Pd at 1.4 Å, Te at 2.9 Å, which ranks 1.11 J/m² behind: contact potential +1.02 eV and work of separation 1.50 J/m², with a bare work function of 5.00 eV for PdTe and Te–Ti nearest across (its joined cell's furthest atom, of Te, moved 0.53 Å)"], "bonding": "shortest distance across 2.32 Å (Pd–Si, the film's atom first); contacts within 1.17 times their covalent radii and 0.7 Å of both atoms' shortest: Pd–Si 10.6 per nm² at 2.32–2.48 Å, Pd–Ti 8.5 per nm² at 2.54–2.93 Å, Te–Ti 2.1 per nm² at 2.76 Å", "structure": {"cell_A": [[-7.254, 0.0, 0.0], [-3.627, -6.5, 0.0], [0.0, 0.0, 38.4]], "symbols": "Ti Si Si Ti Ti Si Si Ti Ti Si Si Ti Ti Si Si Ti Ti Si Si Ti Ti Si Si Ti Ti Si Si Ti Ti Si Si Ti Ti Si Si Ti Ti Si Si Ti Te Pd Te Pd Te Pd Te Pd Te Pd Te Pd Te Pd Te Pd Te Pd Te Pd Te Pd Te Pd Te Pd Te Pd Te Pd", "substrate_atoms": 40, "positions_from_the_learned_potential_A": [[-6.35, -4.59, 6.87], [-4.53, -6.28, 6.77], [-4.54, -2.95, 7.69], [-6.35, -1.12, 7.93], [-4.54, -5.34, 9.22], [-6.35, -3.52, 9.25], [-6.35, -0.29, 10.33], [-4.53, -2.1, 10.38], [-6.35, -4.39, 11.66], [-4.53, -6.21, 11.75], [-4.53, -2.96, 12.8], [-6.35, -1.16, 12.86], [-4.53, -5.36, 14.16], [-6.35, -3.55, 14.23], [-6.34, -0.31, 15.25], [-4.52, -2.13, 15.37], [-6.33, -4.39, 16.66], [-4.53, -6.26, 16.66], [-4.53, -3.03, 17.85], [-6.31, -1.26, 17.76], [-2.72, -4.59, 6.87], [-8.16, -6.28, 6.77], [-8.16, -2.95, 7.69], [-2.72, -1.12, 7.93], [-8.16, -5.34, 9.22], [-2.72, -3.52, 9.25], [-2.72, -0.29, 10.33], [-8.16, -2.1, 10.38], [-2.72, -4.39, 11.66], [-8.16, -6.21, 11.75], [-8.16, -2.96, 12.8], [-2.72, -1.16, 12.86], [-8.16, -5.35, 14.16], [-2.72, -3.54, 14.2], [-2.73, -0.3, 15.27], [-8.17, -2.14, 15.39], [-2.72, -4.35, 16.57], [-8.18, -6.21, 16.68], [-8.14, -3.05, 17.88], [-2.79, -1.2, 17.77], [-6.46, -0.85, 31.63], [-1.65, -0.85, 30.42], [-4.07, -5.18, 29.03], [-1.66, -0.85, 27.59], [-6.47, -0.84, 26.2], [-1.64, -0.84, 24.81], [-4.02, -5.16, 23.44], [-1.68, -0.76, 22.15], [-5.92, -0.91, 20.42], [-1.14, -1.5, 19.69], [-6.46, -5.18, 31.63], [-8.9, -5.18, 30.42], [-7.7, -3.01, 29.03], [-8.91, -5.18, 27.59], [-6.47, -5.17, 26.2], [-8.9, -5.17, 24.81], [-7.68, -3.0, 23.26], [-8.81, -5.22, 21.94], [-6.23, -5.3, 20.57], [-8.4, -5.33, 18.85], [-2.83, -3.01, 31.63], [-5.28, -3.02, 30.42], [-4.07, -0.84, 29.03], [-5.28, -3.01, 27.59], [-2.84, -3.01, 26.2], [-5.27, -3.01, 24.81], [-4.06, -0.88, 23.47], [-5.12, -3.05, 21.98], [-2.89, -3.4, 20.37], [-4.26, -5.28, 18.76]], "relaxed_positions_A": [[-6.35, -4.59, 6.87], [-4.53, -6.28, 6.77], [-4.54, -2.95, 7.69], [-6.35, -1.12, 7.93], [-4.54, -5.34, 9.22], [-6.35, -3.52, 9.25], [-6.35, -0.29, 10.33], [-4.53, -2.1, 10.38], [-6.35, -4.39, 11.66], [-4.53, -6.21, 11.75], [-4.53, -2.96, 12.8], [-6.34, -1.15, 12.87], [-4.53, -5.35, 14.17], [-6.35, -3.54, 14.25], [-6.34, -0.3, 15.28], [-4.52, -2.12, 15.38], [-6.34, -4.39, 16.69], [-4.53, -6.28, 16.69], [-4.53, -3.03, 17.88], [-6.31, -1.25, 17.79], [-2.72, -4.59, 6.87], [-8.16, -6.28, 6.77], [-8.16, -2.95, 7.69], [-2.72, -1.12, 7.93], [-8.16, -5.34, 9.22], [-2.72, -3.52, 9.25], [-2.72, -0.29, 10.33], [-8.16, -2.1, 10.38], [-2.72, -4.39, 11.66], [-8.16, -6.21, 11.75], [-8.16, -2.96, 12.8], [-2.72, -1.15, 12.87], [-8.16, -5.35, 14.17], [-2.72, -3.54, 14.22], [-2.73, -0.29, 15.28], [-8.17, -2.13, 15.39], [-2.72, -4.36, 16.6], [-8.17, -6.23, 16.72], [-8.15, -3.05, 17.91], [-2.76, -1.22, 17.79], [-6.41, -0.92, 31.67], [-1.6, -0.92, 30.46], [-4.02, -5.25, 29.07], [-1.61, -0.92, 27.63], [-6.42, -0.91, 26.24], [-1.59, -0.91, 24.85], [-3.97, -5.17, 23.47], [-1.67, -0.71, 22.16], [-5.95, -0.89, 20.5], [-1.15, -1.52, 19.73], [-6.41, -5.25, 31.67], [-8.85, -5.25, 30.46], [-7.65, -3.08, 29.07], [-8.86, -5.25, 27.63], [-6.42, -5.24, 26.24], [-8.85, -5.25, 24.85], [-7.69, -2.98, 23.3], [-8.8, -5.2, 21.98], [-6.25, -5.24, 20.66], [-8.4, -5.32, 18.89], [-2.78, -3.09, 31.67], [-5.22, -3.09, 30.46], [-4.02, -0.92, 29.07], [-5.23, -3.08, 27.63], [-2.79, -3.08, 26.24], [-5.22, -3.08, 24.85], [-4.02, -0.91, 23.51], [-5.12, -3.03, 22.0], [-2.92, -3.4, 20.4], [-4.3, -5.28, 18.77]], "largest_force_eV_per_A": 0.018}, "notes_on_the_results": {"warnings": ["The joined cell has rearranged, moving an atom of Pd in PdTe by 2.4 Å, and another search could end elsewhere.", "Alone, the slab of PdTe has rearranged, moving an atom of Pd by 2.6 Å. Its bare levels are that slab's, and the work is measured against it."]}, "run_times": ["structure search with the learned potential PET-MAD and D3 (70 atoms): 131 s on 16 vCPUs (Intel Xeon).", "r²SCAN+rVV10 relaxation of a slab in our DFT code, 5 runs (30 to 70 atoms): 41 to 248 s each on 16 vCPUs (AMD EPYC, Intel Xeon).", "r²SCAN+rVV10 single point of a slab in our DFT code, 5 runs (30 to 70 atoms): 43 to 192 s each on 16 vCPUs (AMD EPYC, Intel Xeon)."]}